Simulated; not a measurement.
{"formula": "YCuOSe", "space_group": "P4/nmm", "property": "point defect", "of": {"defect": "Mg on Y's site"}, "method": {"name": "r²SCAN supercell at one k-point, searched from several starting structures in PBEsol, corrected for its size, and set against HSE06's band edges", "program": "VASP 6.6.1, with our DFT code for the band edges and the permittivity, and pydefect 0.10.1 for the correction", "known_error": "Twenty-four acceptors' levels were 0.26 eV from measured ones on average, and mostly too deep; formation energies were 0.5 eV off for Schottky and Frenkel pairs, nearly all in halides, and a like calculation of neutral oxygen vacancies was 0.8 eV off."}, "notes": ["Charges from +1 to −1 were calculated, in a supercell of 64 atoms whose images lie 11.0 Å apart. There, at one mean-value k-point, away from Γ, VASP relaxed seven defect structures with PBEsol, and then, with r²SCAN, the best at each charge that the defect held. A relaxation stops, often at its first step in the second functional, once it is predicted to gain under 4 meV more in the first or 8 meV in the second, and that gain is counted. One that runs out of steps may have up to 50 meV left. The size correction (after Kumagai and Oba) uses a static permittivity of 14 to 21 by axis.", "The remaining notes are on the crystal's structure and ground state.", "r²SCAN puts Cu's and Ag's filled d levels too high, so such a compound's gap is typically 0.6 to 1.1 eV too narrow, and can close."], "caution": "Some of these results are doubtful; see the notes after them.", "structure": {"origin_choice": 2, "cell": {"a": 3.872, "c": 8.737}, "sites": [["Y", "2c", 0.25, 0.25, 0.3723], ["Cu", "2a", 0.75, 0.25, 0], ["O", "2b", 0.75, 0.25, 0.5], ["Se", "2c", 0.25, 0.25, 0.8185]], "relaxed_in": "r²SCAN", "starting_structure": "a calculated one from the Materials Cloud three-dimensional crystals database, as copied in the data set Massive Atomic Diversity"}, "values": {"host_band_gap_eV": 2.43, "stable_charges": [0, -1], "transition_levels": [{"charges": "0/-1", "above_valence_band_eV": 0.04, "below_conduction_band_eV": 2.39, "kind": "shallow acceptor"}], "formation_energy_with_fermi_level_at_valence_band_top_eV": {"0": 1.47, "-1": 1.51}, "formation_energy_with_fermi_level_in_mid_gap_eV": 0.3, "growth_for_these_energies": {"favours_the_defect": "most", "chemical_potentials_from_elements_at_0_K_eV": {"Mg": -2.48, "Y": -4.84}, "in_equilibrium_with": ["the phases into which the crystal would decompose, in its place", "elemental Cu", "solid Cu₃Se₂ from the Materials Project", "solid Y₂O₂Se from the Materials Project", "solid MgO from the Materials Project"]}}, "ground_state": {"method": "r²SCAN", "program": "our DFT code", "energy_above_hull_meV_per_atom": 13, "magnetic_order": "none"}, "notes_on_the_results": {"notes": ["Aligned by the mean electrostatic potential, HSE06's valence-band top lies 0.61 eV below r²SCAN's, and its conduction-band bottom 0.06 eV above r²SCAN's, whose gap is 1.77 eV with the supercell's settings. Unless it is said below, a deep level stays put while those edges move, so its depth changes by that edge's shift.", "The level (0/−1) is shallow: no deeper state of its hole was found by a search that began in PBEsol, and a hydrogen-like model with a calculated band mass of 1.1 free-electron masses binds it by roughly 0.043 eV.", "At a charge of −1, it has 4 O at 2.03 Å, where Y had 4 O at 2.23 Å and 4 Se at 3.20 Å (of which 4 Se are now 3.55 Å away), and lies 0.6 Å off the site.", "These energies put the crystal 13 meV per atom above its competing phases of other formulas, which is within the functional's error, so it is taken as level with them, which narrows the chemical potentials' range or fixes them.", "O₂ is taken as no richer than at 1000 K and 1 bar, and all else is at 0 K. With the Fermi level less than 0.91 eV below the conduction-band bottom its energy is below zero, so it would form until it had pushed the Fermi level back.", "Only the nearest neighbours are listed, so longer bonds may be left out. HSE06 often makes so wide a gap too narrow, by a few tenths of an eV or, in the widest, by over 2 eV, so levels may lie further from one edge or both than is given, and one just inside the true gap may be missed. The edges' error also passes into the formation energies of charged states, and of those with a shallow or localised carrier."]}, "run_times": {"this_property": ["Our DFT code, r²SCAN single point (8 atoms, 72 k-points): 7 s on 4 vCPUs (AMD EPYC).", "Our DFT code, HSE06 single point with band energies (8 atoms, 72 k-points, bands at 1 k-point): 24 s on 16 vCPUs (AMD EPYC).", "Our DFT code, r²SCAN single point with band energies (8 atoms, 128 k-points, bands at 4 k-points): 8 s on 4 vCPUs (AMD EPYC).", "Our DFT code, r²SCAN DFPT Γ-point phonons, permittivity and Born charges with their ground state (8 atoms, 100 k-points, further k-points of its own for the field's response): 24 s on 16 vCPUs (AMD EPYC).", "pydefect, finite-size charge corrections, 6 runs: 2 s each on 4 vCPUs (AMD EPYC), summing to 12 s.", "Its runs, timed or not, include those on the perfect crystal, and any on an element, but not those behind its hull of competing phases."]}}